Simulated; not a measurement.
{"formula": "CaMnO2", "space_group": "Fd-3m", "property": "refractive index and optical absorption", "method": {"name": "r²SCAN+U by independent particles, moved to HSE06's gap, without excitons, local fields, phonons or spin–orbit coupling", "program": "dft", "known_error": "We have no test on magnets, and in our tests on 54 other crystals with direct gaps over 1.2 eV, it missed the refractive index measured below the gap by 3% on average."}, "notes": ["In a magnet one shift for all transitions is crude, and those within an ion's own shell, which colour many such crystals, are missing. Its magnetic order, with its orbitals, has less symmetry than the given structure, and so adds to any difference between polarisations. Domains, or warmth, would average that part out.", "The onsets share the error of HSE06's gap. In our tests on eight chalcogenides of divalent manganese, HSE06 missed the measured gap by 0.3 eV on average, and was about 1 eV too narrow in the one oxide.", "The remaining notes are on the crystal's structure and ground state.", "In our tests on oxides of divalent Mn or Ni, the gap in r²SCAN with a U was mostly too narrow, by up to 1.8 eV.", "r²SCAN+U can choose the wrong magnetic order, or give one to a crystal that really has none."], "caution": "Some of these results are doubtful; see the notes after them.", "structure": {"origin_choice": 2, "cell": {"a": 9.235}, "sites": [["Ca", "16c", 0, 0, 0], ["Mn", "16d", 0.5, 0.5, 0.5], ["O", "32e", 0.2543, 0.2543, 0.2543]], "relaxed_in": "r²SCAN+U (U = 1.7 eV on Mn)", "starting_structure": "a calculated one from the Materials Project"}, "values": {"refractive_index_at_long_wavelengths": 1.94, "electronic_permittivity": 3.75, "refractive_index_at_589_nm": 1.97, "abbe_number": 35, "onset_of_direct_absorption_at_1_per_μm_eV": 4.48, "onset_above_band_gap_eV": 0.58, "onset_of_direct_absorption_at_10_per_μm_eV": 5.58, "direct_absorption_at_589_nm_per_μm": 0, "efficiency_of_an_ideal_solar_cell_0.5_μm_thick_by_direct_absorption_percent": 0.0}, "ground_state": {"method": "r²SCAN+U", "program": "dft", "energy_above_hull_meV_per_atom": 24, "magnetic_order": "antiferromagnetic"}, "notes_on_the_results": {"notes": ["Every transition is moved up by 0.84 eV, which makes the least direct gap 4.19 eV, as in HSE06. The band gap in HSE06 is 3.90 eV, and without phonons nothing is absorbed between the two.", "The transition across r²SCAN+U's least direct gap is forbidden or nearly so: its Kane energy 2|p|²/m is under 0.01 eV. The first transition at that point whose mean Kane energy is 1 eV or more lies 1.35 eV higher.", "The polarisations' onsets lie close together: their spread, from where one reaches 1 per μm to where all do, is 0.08 eV.", "Up to 11 eV, the mean ε₂, smoothed by 0.1 eV, has peaks of 5.5 at 8.2 eV and 4.8 at 9.1 eV.", "The order of its spins splits polarisations that the given structure makes alike, so the spread of the onsets is unsure, and the birefringence may owe something to that order."]}, "run_times": {"this_property": ["HSE06 single point with band energies (32 atoms, 18 k-points, bands at 5 k-points, spin-polarised): 64 s on 16 vCPUs (AMD EPYC).", "r²SCAN+U single point with independent-particle optics (32 atoms, 108 k-points, 316 bands, k·p interpolation between the k-points, spin-polarised): 3.0 min on 16 vCPUs (AMD EPYC).", "r²SCAN+U single point with independent-particle optics (32 atoms, 108 k-points, 1 k-point for the optics, 128 empty bands, spin-polarised): 59 s on 16 vCPUs (AMD EPYC).", "Together these used 82 vCPU-minutes."]}}